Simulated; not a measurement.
{"formula": "Ga8Al", "space_group": "P-1", "property": "plasma frequency and Fermi velocity", "method": {"name": "r²SCAN", "program": "The DFT code and BoltzTraP2 26.3.1", "known_error": "In our tests on 28 metals, its plasma frequencies missed the measured ones by 13% in the median and were mostly too high, most of all in the magnets Fe and FeSn, at 1.7 and 2.6 times the measured."}, "notes": ["BoltzTraP2 interpolated the bands from 14980 irreducible k-points. The sums over the Fermi surface are at 300 K, without spin–orbit coupling. The plasma frequency is Drude's, unscreened. All electrons are taken to have one mean free path λ, which isn't calculated. Correlations that make electrons heavier are left out."], "caution": "The crystal's structure or ground state is in some doubt; see the notes after the results.", "values": {"plasma_frequency_eV": 8.88, "rms_fermi_velocity_1e5_m_per_s": 12.8, "resistivity_times_mean_free_path_1e-16_ohm_m2": 8.54, "lowest_plasma_frequency_eV": 8.16, "highest_plasma_frequency_eV": 9.46, "resistivity_times_mean_free_path_along_best_axis_1e-16_ohm_m2": 7.82, "resistivity_times_mean_free_path_along_worst_axis_1e-16_ohm_m2": 9.63}, "structure": {"cell": {"a": 2.737, "b": 7.921, "c": 7.78, "alpha": 77.19, "beta": 84.58, "gamma": 83.51}, "sites": [["Ga", "2i", 0.1528, 0.7002, 0.324], ["Ga", "2i", 0.6344, 0.6465, 0.6478], ["Ga", "2i", 0.566, 0.3246, 0.0137], ["Ga", "2i", 0.4617, 0.9863, 0.6774], ["Al", "1a", 0, 0, 0]], "relaxed_in": "r²SCAN", "starting_structure": "a calculated one from the Alexandria database"}, "ground_state": {"method": "r²SCAN", "program": "dft", "energy_above_hull_meV_per_atom": 96, "magnetic_order": "none"}, "notes_on_the_results": {"notes": ["The plasma frequency is 9.46 eV at 19° from the normal to the ab plane, 8.96 at 8° from [110] and 8.16 at 22° from the normal to the bc plane, with a root mean square of 8.88. On their own k-mesh, these sums have 0.33 states per eV and atom at the Fermi level.", "The resistivity times λ is 7.82 × 10⁻¹⁶ Ω m² at 20° from [101], 8.37 at 9° from [110] and 9.63 at 32° from the normal to the bc plane, with a harmonic mean of 8.54.", "The remaining notes are on the crystal's structure and ground state.", "The crystal's relaxation moved far from the starting structure."]}, "run_times": {"this_property": ["r²SCAN single point with band energies, 17 runs (9 atoms, 320 k-points): from 12 s (bands at 236 k-points) to 39 s (bands at 2,140 k-points) on 16 vCPUs (AMD EPYC), summing to 8.0 min.", "BoltzTraP2, band interpolation and Boltzmann transport, 3 runs (9 atoms, 9 bands): from 22 s (674 irreducible k-points) to 41 s (1,876 irreducible k-points) on 4 vCPUs (AMD EPYC), summing to 88 s.", "BoltzTraP2, band interpolation and Boltzmann transport, 2 runs (9 atoms, 9 bands): 94 s (5,672 irreducible k-points) and 12 min (14,980 irreducible k-points) on 32 vCPUs.", "Together these used 9.5 vCPU-hours."]}}